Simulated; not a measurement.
{"formula": "C40H26K2O8", "space_group": "C2/c", "property": "refractive index and optical absorption", "method": {"name": "r²SCAN+rVV10 by independent particles, moved to HSE06's gap, without excitons, local fields, phonons or spin–orbit coupling", "program": "dft", "known_error": "In our tests on 54 crystals with direct gaps over 1.2 eV, it missed the refractive index measured below the gap by 3% on average, while Abbe numbers were about a quarter too high, and absorption near the edge was often only half the measured."}, "notes": ["Local fields, which are strong in a molecule or a molecular ion, would lower the index most along its bonds, and can halve the birefringence, though they hardly changed a carbonate's.", "The onsets share the error of HSE06's gap. In our tests on 150 semiconductors to which it gave 1 to 4 eV, HSE06 missed the measured gap by 0.3 eV on average, and was up to about 1 eV too narrow in ionic ones.", "Coordinates of k are in the reciprocal axes of the conventional cell.", "The remaining notes are on the crystal's structure and ground state.", "The gap in r²SCAN+rVV10 is typically 20 to 30% too narrow, by our tests."], "values": {"refractive_index_at_long_wavelengths": 1.94, "electronic_permittivity": 3.85, "refractive_index_at_589_nm": 2.07, "refractive_index_at_589_nm_by_polarisation": {"along b": 1.7, "at 22° from c": 1.91, "at 14° from a": 2.6}, "birefringence_at_long_wavelengths": 0.65, "birefringence_at_589_nm": 0.901, "abbe_number": 8.2, "onset_of_direct_absorption_at_1_per_μm_eV": 3.36, "onset_above_band_gap_eV": 0.01, "onset_of_direct_absorption_at_10_per_μm_eV": 3.36, "direct_absorption_at_589_nm_per_μm": 0, "efficiency_of_an_ideal_solar_cell_0.5_μm_thick_by_direct_absorption_percent": 1.7}, "structure": {"cell": {"a": 34.844, "b": 6.861, "c": 5.947, "beta": 97.21}, "sites": [["K", "4e", 0, 0.2045, 0.25], ["H", "4e", 0, 0.6471, 0.25], ["H", "8f", 0.0801, 0.3902, 0.406], ["H", "8f", 0.1185, 0.0981, 0.0291], ["H", "8f", 0.1456, 0.394, 0.3087], ["H", "8f", 0.1852, 0.108, 0.94], ["H", "8f", 0.1976, 0.382, 0.2271], ["H", "8f", 0.2378, 0.1156, 0.8681], ["C", "8f", 0.0546, 0.2363, 0.7836], ["C", "8f", 0.0948, 0.2424, 0.724], ["C", "8f", 0.1031, 0.327, 0.5225], ["C", "8f", 0.1249, 0.1634, 0.8721], ["C", "8f", 0.1406, 0.3292, 0.4684], ["C", "8f", 0.1625, 0.1696, 0.82], ["C", "8f", 0.1714, 0.2503, 0.6157], ["C", "8f", 0.2113, 0.2498, 0.5572], ["C", "8f", 0.2202, 0.3234, 0.3499], ["C", "8f", 0.2424, 0.1758, 0.7053], ["O", "8f", 0.0308, 0.3613, 0.6767], ["O", "8f", 0.0453, 0.1203, 0.9269]], "relaxed_in": "r²SCAN+rVV10", "starting_structure": "a measured one from the Crystallography Open Database"}, "ground_state": {"method": "r²SCAN+rVV10", "program": "dft", "energy_above_hull_meV_per_atom": 146, "magnetic_order": "none"}, "notes_on_the_results": {"notes": ["Every transition is moved up by 0.61 eV, which makes the least direct gap 3.36 eV, as in HSE06. That is also its band gap, to within 0.02 eV.", "The transition across r²SCAN+rVV10's least direct gap, at the zone-boundary point k = (0.5, 0.5, −0.5), is allowed: its Kane energy 2|p|²/m is 1.79 eV, as a mean over polarisations. Several states lie at each end, and the Kane energy is summed over those at one end. Another strong transition lies only 0.04 eV higher, and isn't counted.", "The polarisations' onsets lie close together: their spread, from where one reaches 1 per μm to where all do, is 0.01 eV.", "Up to 10 eV, the mean ε₂, smoothed by 0.1 eV, has 5 peaks, of which the lowest in energy and the most prominent are 11 at 3.5 eV, 1.3 at 4.5 eV, 5.8 at 5.4 eV and 1.7 at 8.4 eV.", "The mean indices, the absorption, its onsets and the efficiency are from n and k averaged over the three principal polarisations, whose permittivities are the eigenvalues of the complex tensor. The electronic permittivity is the mean of those eigenvalues in the static limit, and so needn't be the mean index squared.", "At photon energies where a polarisation has a negative ε₁ and an ε₂ under 0.05, it reflects light and hardly absorbs it, so its k counts as zero in the absorption, the onsets and the efficiency."]}, "run_times": {"this_property": ["HSE06 single point with band energies (76 atoms, 20 k-points, bands at 6 k-points): 50 s on 32 vCPUs (AMD EPYC).", "r²SCAN+rVV10 single point with independent-particle optics (76 atoms, 25 k-points, 302 bands, k·p interpolation between the k-points): 44 s on 16 vCPUs (AMD EPYC).", "r²SCAN+rVV10 single point with independent-particle optics (76 atoms, 25 k-points, 1 k-point for the optics, 104 empty bands): 32 s on 16 vCPUs (AMD EPYC).", "Together these used 47 vCPU-minutes."]}}